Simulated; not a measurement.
{"material": "amorphous Al₆₇Ta₃₃ oxide", "family": "amorphous high-κ oxides", "design": {"base": "Al", "second": "Ta", "second_percent": 33, "third": null, "third_percent": 0, "fourth": null, "fourth_percent": 0, "nitrogen": 0}, "nominal_atomic_percent": {"Al": 23.67, "O": 64.66, "Ta": 11.66}, "method": "The learned potential PET-MAD-S 1.6 cooled 6 melts of about 101 atoms (starting temperature 4000 to 4300 K) at 87 to 96 K/ps, with its pressure corrected to DFT's, to 45% of their starting temperature, and then to 300 K in a few ps. r²SCAN+rVV10 then relaxed each glass's atoms and volume at 0 K. Springs kept the hot anions from pairing. So fast a quench leaves more disorder than a real glass has, and the composition may really crystallise or unmix. VASP then calculated the cells in r²SCAN+rVV10 at one k-point, without spin. A cell counts as relaxed if no force is over 0.15 eV/Å. A learned potential proposes how the ions follow a strain or a field, and directions in which it slides are pinned. That can leave one cell's modulus a fifth too high. The moduli are Voigt's averages, an upper bound. Neighbours are counted within 1.32 times the cation's usual distance to its three nearest anions, and their means are over the cations. The mean bond length averages each kind of bond's median. The formation energy is from the elements' crystals and molecules, whose runs had their own cutoff and k-meshes, with no correction. The electrons' responses are plain r²SCAN's. The spectrum is of independent electrons on a finer mesh, with the empty bands raised by HSE06's shift. Tauc's line is fitted where α is 30,000 to 200,000 per cm, and no gap is given where it ends well below the cells' lowest transitions. The index is at 633 nm, from ε∞ in a finite field, with that spectrum's dispersion.", "check_against_measurements": {"summary": "Against measurements on dense films and bulk glasses of oxides and oxynitrides, this method's mean error, and its root-mean-square error in a change, were: density 1% low and 5% (45 cases); Young's modulus 18% low and 21% (29 cases); index 1% high and 3% (34 cases); dielectric constant κ 3% low and 37% (76 cases); Tauc gap 13% low and 23% (31 cases, and 1 with no value). Over amorphous materials of all sorts, they were 1% high and 2% for 50 bond lengths, and 1% high and 13% for 53 coordination numbers. No formation energy or thermal conductivity was compared.", "properties": {"density": {"bar": "met", "least_change_taken_as_resolved": "12%"}, "Young's modulus": {"bar": "missed, with an error in a change of 21% (23% among films), against a bar of 11% and 64% for predicting no change", "least_change_taken_as_resolved": "26%"}, "refractive index": {"bar": "missed, with an error in a change of 4.1% among films, against a bar of 3.5% and 19% for predicting no change", "least_change_taken_as_resolved": "7%"}, "dielectric constant κ": {"bar": "missed, with an error in a change of 37% (45% among films), against a bar of 15% and 90% for predicting no change", "least_change_taken_as_resolved": "57%"}, "Tauc gap": {"bar": "missed, with an error in a change of 23%, against a bar of 9% and 39% for predicting no change", "least_change_taken_as_resolved": "26%"}, "mean bond length": {"bar": "missed, with an error in a change of 2.7% among films, against a bar of 2% and 22% for predicting no change", "least_change_taken_as_resolved": "4%"}, "mean coordination number": {"bar": "missed, with an error in a change of 13% (15% among films), against a bar of 10% and 69% for predicting no change", "least_change_taken_as_resolved": "17%"}}}, "density_g_per_cm3": {"mean": 5.274, "standard_error": 0.075, "cells": 6}, "youngs_modulus_gpa": {"mean": 137.629, "standard_error": 8.757, "cells": 6}, "refractive_index": {"mean": 1.847, "standard_error": 0.018, "cells": 4}, "static_dielectric_constant": {"mean": 10.488, "standard_error": 0.684, "cells": 4}, "tauc_gap_ev": {"mean": 4.995, "standard_error": 0.052, "cells": 4}, "mean_coordination": {"mean": 5.005, "standard_error": 0.051, "cells": 6}, "mean_bond_length_angstrom": {"mean": 1.882, "standard_error": 0.005, "cells": 6}, "formation_energy_ev_per_atom": {"mean": -3.136, "standard_error": 0.01, "cells": 6}, "reuss_lower_bound_on_youngs_modulus_gpa": 129.35, "neighbours": {"Al": {"O": {"number": 4.615, "median_distance_angstrom": 1.815}}, "O": {"Al": {"number": 1.684, "median_distance_angstrom": 1.815}, "Ta": {"number": 1.048, "median_distance_angstrom": 1.991}}, "Ta": {"O": {"number": 5.789, "median_distance_angstrom": 1.991}}}, "spectrum": {"note": "Near and below the gap it includes the defect states that so fast a quench leaves.", "photon_energy_ev": [4.0, 4.5, 5.0, 5.5, 6.0, 6.5, 7.0, 7.5, 8.0], "epsilon_2": [0.0, 0.008, 0.045, 0.298, 0.959, 1.891, 2.658, 3.021, 3.032]}, "notes_on_the_results": {"remarks": ["HSE06's highest filled and lowest empty levels at Γ, which may be a defect's, lie 4.09, 4.48, 4.63, 4.29 eV apart in the cells. It puts the six levels on each side of the gap 1.14 eV further apart, on average, than r²SCAN does.", "Tauc's line is fitted to the cells' mean r²SCAN spectrum of independent electrons, raised by that much, where α is 30,000 to 200,000 cm⁻¹. α first reaches 10,000 cm⁻¹ at 5.15 eV and 100,000 cm⁻¹ at 5.90 eV.", "The cells' own indices are 1.825, 1.896, 1.849, 1.819, and those cells' mean density is 5.277 g/cm³."]}, "run_times": ["melt and quench on the learned potential PET-MAD-S 1.6 (with VASP's single points, to correct its pressure), 6 runs (96 to 102 atoms): 2,955 to 7,407 s each on 4 vCPUs (AMD EPYC, Intel Xeon).", "r²SCAN+rVV10 relaxation in VASP, 6 runs (96 to 102 atoms): 256 to 837 s each on 16 vCPUs (AMD EPYC, Intel Xeon).", "r²SCAN response to a field in VASP, 4 runs (102 atoms): 741 to 1,943 s each on 16 vCPUs (AMD EPYC, Intel Xeon).", "r²SCAN+rVV10 force constants in VASP, 4 runs (102 atoms): 464 to 2,838 s each on 16 vCPUs (AMD EPYC, Intel Xeon).", "r²SCAN+rVV10 elastic constants in VASP, 6 runs (96 to 102 atoms): 625 to 1,317 s each on 16 vCPUs (AMD EPYC, Intel Xeon).", "HSE06 levels in VASP, 4 runs (102 atoms): 121 to 168 s each on 16 vCPUs (AMD EPYC, Intel Xeon).", "r²SCAN optical spectrum in VASP, 4 runs (102 atoms): 426 to 639 s each on 16 vCPUs (AMD EPYC, Intel Xeon)."]}